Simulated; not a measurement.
{"formula": "ZnNbF6", "space_group": "P312", "property": "magnetic ground state among collinear orders", "method": {"name": "r²SCAN", "program": "dft", "known_error": "On insulators without a U in our tests, it told rightly whether a magnet has a net moment or is an antiferromagnet in 124 of 135, missed measured ordered moments by 0.4 μB on average, and gave an order to 9 of 22 that really have none. Its competing phases and elements may have used any of our builds. Put on one zero, their energies agreed within 0.13 meV per atom in nine of ten, but about one magnetic run in fifty ended in another state."}, "notes": ["The moments are spins alone, and a site's is that within a sphere whose radius is about 0.4 of its atom's shortest bond. That holds only a third to three quarters of a 4d or 5d ion's spin."], "caution": "Some of these results are doubtful; see the notes after them.", "values": {"magnetic_order": "antiferromagnetic", "kind_of_order_is_decided_in_this_method": false, "net_moment_μB_per_formula_unit": 0.0, "site_moments_μB": {"Nb": [0.48, -0.48]}, "list_of_orders_from_another_structure_or_filling": [{"order": "the ground state's order (spins opposed in half of the Nb–Nb pairs at 4.80 Å and 2/3 at 4.96 Å)", "energy_meV_per_magnetic_atom": -140}, {"order": "spins opposed in none of the Nb–Nb pairs at 4.80 Å and 2/3 at 4.96 Å", "energy_meV_per_magnetic_atom": -133}, {"order": "spins opposed in all of the Nb–Nb pairs at 4.80 Å and 2/3 at 4.96 Å", "energy_meV_per_magnetic_atom": -132}, {"order": "parallel spins", "energy_meV_per_magnetic_atom": 0}]}, "structure": {"cell": {"a": 4.984, "c": 4.822}, "sites": [["Zn", "1a", 0, 0, 0], ["Nb", "1d", "1/3", "2/3", 0.5], ["F", "6l", 0.027, 0.3389, 0.2513]], "relaxed_in": "r²SCAN", "starting_structure": "a calculated one from the Alexandria database"}, "ground_state": {"method": "r²SCAN", "program": "dft", "energy_above_hull_meV_per_atom": 29}, "notes_on_the_results": {"notes": ["By their coarse meshes of k-points, the list's energies can be several meV off.", "The magnetic order is undecided, since the lowest states are too close to rank with confidence. One of them has a net moment of 1.0 μB per formula unit, and the values are for another. Spins are opposed in half of the Nb–Nb pairs at 4.82 Å and in 2/3 at 4.98 Å.", "This is the lowest state found from ten collinear starts. The list's distances and energies, per Nb, are from rougher runs with fewer k-points, on the structure to which parallel spins first relaxed. With the two compared states relaxed and with the full k-points, this state lies 0.2 meV per Nb below parallel spins. The gap depends on the order: in r²SCAN and on the same k-points, another state, with a net moment of 1.0 μB per formula unit, has a gap that is 0.17 eV narrower. The list leaves out further states, from +4.1 up. In the list, the state at 0 is a metal.", "Parallel spins gain 195 meV per Nb on leaving the crystal's symmetry, under which the electrons share a degenerate level's orbitals equally. That comes from filling some of those orbitals rather than others, together with the distortion, and mostly from the filling if the atoms hardly move. The comparison of the orders allows for it.", "In its magnetic order, a distortion strains the crystal by up to 3.0% and shifts atoms by up to 0.07 Å, which is averaged out in the structure that is given. Before that averaging, Nb has 6 F (2 at 1.96, 2 at 2.00 and 2 at 2.01 Å).", "The list is from before parallel spins gained 195 meV per Nb, so its differences hold much of that gain, and aren't couplings of the spins.", "Without a U, the gap in r²SCAN of a compound with moments on an open d shell can be several times too narrow."]}}